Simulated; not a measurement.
{"formula": "CuAlO2", "space_group": "R-3m", "property": "relaxed structure and ground state", "method": {"name": "r²SCAN+D4", "program": "dft", "in_general": "The crystal is relaxed with density functional theory in a plane-wave PAW code, using r²SCAN+D4, with spin. That is r²SCAN, a meta-GGA functional, with the D4 correction for dispersion forces. DFT starts from a learned potential's guess (PET-MAD or PET-OMat) where that lies near the starting structure, and from the starting structure too where the guess goes far. A few collinear magnetic orders are tried wherever a moment survives, and the relaxation keeps the starting symmetry unless such an order lowers it. All this is at 0 K, for perfectly ordered crystals, without zero-point energy, spin–orbit coupling or a Hubbard U. D4 adds an attraction between pairs of atoms, whose strength goes by their elements, their numbers of neighbours and their estimated charges, and a term for triples. For many elements the pairs' strength can change abruptly with the number of neighbours, which put steps of up to 40 meV per atom in the energies of their measured crystals as we scaled the cells. Such steps turned up with Be, Na, Mg, K, Ca, Cr, Mn, Fe, Co, Ni, Rb, Sr, Tc, Ru, Pd, In, Sn, Cs, Ba, Eu, Re, Os, Tl and Pb, though seldom with some of them. Smaller ones, of up to about 7 meV per atom, also turned up with some of the other elements, most often Mo and W.", "caveats": ["r²SCAN binds monovalent Cu in oxides too weakly against divalent Cu and the metal, by about 0.1 eV for each Cu atom in our test against measurement. So it makes Cu₂O unstable against CuO and Cu, though the real one is stable."]}, "notes": ["r²SCAN binds monovalent Cu in oxides too weakly against divalent Cu and the metal, by about 0.1 eV for each Cu atom in our test against measurement. So it makes Cu₂O unstable against CuO and Cu, though the real one is stable."], "structure": {"cell": {"a": 2.835, "c": 16.914}, "sites": [["Cu", "3a", 0, 0, 0], ["Al", "3b", 0, 0, 0.5], ["O", "6c", 0, 0, 0.1097]], "relaxed_in": "r²SCAN+D4", "starting_structure": "a calculated one from the Materials Project", "before_relaxation": {"space_group": "R-3m", "cell": {"a": 2.842, "c": 16.943}, "sites": [["Cu", "3a", 0, 0, 0], ["Al", "3b", 0, 0, 0.5], ["O", "6c", 0, 0, 0.1099]]}}, "values": {"volume_Å3_per_atom": 9.81, "density_g_per_cm3": 5.19, "formation_energy_eV_per_atom": -2.319, "band_gap_eV": 2.28, "least_direct_gap_eV": 2.84, "magnetic_order": "none"}, "notes_on_the_results": {"notes": ["Relaxed CuAlO₂: space group R-3m, 4 atoms in the primitive cell, 9.81 Å³ per atom, 5.19 g/cm³", "Neighbours: Cu has 2 O at 1.86 Å (180° apart) and 6 Cu at 2.83 Å. Al has 6 O at 1.90 Å [AlO₆ octahedron, angles 83 to 97°]. O has 1 Cu at 1.86 Å and 3 Al at 1.90 Å. The shortest Al–Al distance is 2.83 Å and Cu–Al 3.26 Å.", "Formation energy: −2.319 eV per atom, from fcc Cu (space group Fm-3m), fcc Al (space group Fm-3m) and O₂ molecules.", "Magnetism: no moments survive from a start with parallel spins.", "Band gap (r²SCAN+D4): 2.28 eV, indirect, from a point near k = (0.2, 0.4, 1) to Γ. The least direct gap is 2.84 eV, at a point near k = (0.46, 0, 1.02). Here k is in the reciprocal axes of the conventional cell."]}, "run_times": {"this_calculation": ["r²SCAN+D4 single point, 2 runs (4 atoms): 5 s (256 k-points, spin-polarised) and 6 s (1,323 k-points) on 4 vCPUs (Intel Xeon).", "r²SCAN+D4 relaxation (4 atoms, 256 k-points, 6 steps): 8 s on 4 vCPUs (Intel Xeon).", "r²SCAN+D4 single point with band energies, 2 runs (4 atoms, 256 k-points): 3 s (bands at 50 k-points) and 4 s (bands at 157 k-points) on 4 vCPUs (AMD EPYC).", "Together these used 1.7 vCPU-minutes."]}}